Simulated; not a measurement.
{"formula": "SrCF", "space_group": "C2/m", "property": "dielectric response", "method": {"name": "r²SCAN perturbation theory, at 0 K", "program": "dft", "known_error": "In our tests against measurements, in r²SCAN, electronic permittivities of main-group and closed-shell compounds were typically 4% too high (65 crystals), and static ones under 20 were 4% off (85, mostly measured at room temperature)."}, "notes": ["The indices and the reflectance, at normal incidence, hold well below the gap and above the vibrations, and the polarisability is by Clausius and Mossotti's relation. A single permittivity is a mean over directions, and the single index and the reflectance follow from the mean electronic permittivity. The principal indices are listed lowest first, and the birefringence is their spread.", "Tensors have x along a and y in the plane of a and b, and a Born tensor is that of the atom at its site's listed position, with a row for each direction of the field.", "The listed frequencies are harmonic, at Γ and transverse, with each degenerate set given once. Stability away from Γ wasn't calculated.", "The remaining notes are on the crystal's structure and ground state.", "The gap in r²SCAN is typically 20 to 30% too narrow, by our tests."], "structure": {"cell": {"a": 7.198, "b": 4.097, "c": 7.235, "beta": 95.52}, "sites": [["Sr", "4i", 0.1469, 0, 0.2676], ["C", "4i", 0.453, 0, 0.0682], ["F", "4i", 0.1775, 0, 0.613]], "relaxed_in": "r²SCAN", "starting_structure": "a calculated one from the Alexandria database"}, "values": {"static_permittivity": 7.32, "electronic_permittivity": 2.71, "ionic_permittivity": 4.6, "refractive_index": 1.65, "principal_refractive_indices": [1.616, 1.625, 1.698], "birefringence": 0.082, "reflectance_below_the_gap": 0.06, "electronic_polarisability_Å3_per_formula_unit": 4.6, "static_permittivity_tensor": [[7.3, 0, -0.01], [0, 7.37, 0], [-0.01, 0, 7.27]], "electronic_permittivity_tensor": [[2.76, 0, -0.14], [0, 2.64, 0], [-0.14, 0, 2.73]], "born_charges_e": [{"site": "Sr", "mean": 2.36, "tensor": [[2.31, 0, -0.03], [0, 2.35, 0], [0.03, 0, 2.41]]}, {"site": "C", "mean": -1.03, "tensor": [[-1.09, 0, -0.02], [0, -1.1, 0], [-0.01, 0, -0.9]]}, {"site": "F", "mean": -1.33, "tensor": [[-1.22, 0, 0.05], [0, -1.25, 0], [-0.02, 0, -1.51]]}], "infrared_active_frequencies_cm-1": [203, 215, 224, 252, 257, 313], "permittivity_that_each_adds": [1.02, 1.39, 1.46, 0.19, 0.53, 0.01], "other_optical_frequencies_cm-1": [79, 96, 170, 231, 239, 275, 281, 284, 1930], "highest_polar_longitudinal_frequency_cm-1": 374}, "ground_state": {"method": "r²SCAN", "program": "dft", "energy_above_hull_meV_per_atom": 16, "magnetic_order": "none"}, "notes_on_the_results": {"notes": ["Of the 4.60 that the ions add to the mean permittivity, 1.46 comes from the vibration at 224 cm⁻¹ (kinetic energy 44% C, 31% F and 24% Sr), 1.39 from that at 215 cm⁻¹ (66% F and 24% Sr) and 1.02 from that at 203 cm⁻¹ (81% F and 19% Sr). The polar vibrations' mean frequency, weighted by what each adds and taken over inverse squares, is 220 cm⁻¹.", "The lowest optical vibration's kinetic energy is 86% Sr, and the highest one's 100% C.", "The structure's symmetry forbids piezoelectricity."]}, "run_times": {"this_property": ["r²SCAN DFPT Γ-point phonons, permittivity and Born charges with their ground state (6 atoms, 96 k-points, further k-points of its own for the field's response): 11 s on 16 vCPUs (AMD EPYC)."]}}